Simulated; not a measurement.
{"formula": "YbBr2", "space_group": "Pbca", "property": "electric field gradients and quadrupole couplings", "method": {"name": "r²SCAN+rVV10", "program": "dft", "known_error": "In our tests on 74 crystals, 83 quadrupole couplings of various elements lay typically 10% from the measured ones, and within 25% four times in five, though small ones can be far off."}, "notes": ["The gradients are for atoms at rest. Vzz is the tensor's principal value of largest size. A coupling is the size of eQVzz/h, for the isotope's tabulated quadrupole moment Q (Stone, IAEA, INDC(NDS)-0833, 2021). A site's number counts its element's sites in the structure's order.", "Spin–orbit coupling is left out, which can move the gradients at and beside Yb. In our tests it moved some heavy elements' by next to nothing, and Bi's in Bi₂Se₃ by over half.", "The remaining notes are on the crystal's structure and ground state.", "A real form can lie above another if it is made at high pressure or temperature. DFT can also misrank two forms, as r²SCAN puts rutile above anatase, and hcp Co above bcc.", "r²SCAN binds trivalent Yb too weakly, by about 0.6 eV for each Yb atom beyond its usual error, and divalent YbCl₂ by 0.4, in our tests against measurement.", "r²SCAN puts ytterbium's filled 4f states too high, so the real gap may be much wider than r²SCAN's.", "With spin–orbit coupling a gap in r²SCAN+rVV10 is usually too narrow, so it needn't be nearer the real one than the gap without."], "caution": "Some of these results are doubtful; see the notes after them.", "structure": {"cell": {"a": 6.985, "b": 13.496, "c": 7.279}, "sites": [["Yb", "8c", 0.223, 0.1097, 0.0517], ["Br", "8c", 0.0068, 0.0346, 0.7316], ["Br", "8c", 0.1615, 0.7039, 0.3918]], "relaxed_in": "r²SCAN+rVV10", "starting_structure": "a calculated one from the Materials Project"}, "values": {"sites": {"Yb": {"Vzz_1e21_V_per_m2": 3.72, "asymmetry": 0.88}, "Br1": {"Vzz_1e21_V_per_m2": 4.94, "asymmetry": 0.57, "Vzz_axis": "at 27° to its shortest bond (to Yb)", "isotope": "79Br", "quadrupole_coupling_size_MHz": 36.9, "highest_NQR_line_MHz": 19.4}, "Br2": {"Vzz_1e21_V_per_m2": -10.5, "asymmetry": 0.32, "Vzz_axis": "at 81° to its shortest bond (to Yb)", "isotope": "79Br", "quadrupole_coupling_size_MHz": 78.3, "highest_NQR_line_MHz": 39.8}}}, "ground_state": {"method": "r²SCAN+rVV10", "program": "dft", "energy_above_hull_meV_per_atom": 11, "magnetic_order": "none"}, "notes_on_the_results": {"notes": ["By Löwdin's projections, Br1's p orbital along the axis of Vzz holds 1.76 electrons, and the two across it 1.79 each on average; Br2's p orbital along the axis of Vzz holds 1.84 electrons, and the two across it 1.77 each on average. These counts move charge from anions to cations, so they compare only between sites with like neighbours, and to about 0.03 electron. In our tests an imbalance of under 0.2 electron followed the gradient poorly.", "Where the asymmetry is near 1, Vzz's sign and axis say little.", "The remaining notes are on the crystal's structure and ground state.", "The crystal lies 11 meV per atom above another structure of this formula, one built by analogy with a form of YbI₂, in space group P-3m1.", "The ground state's band edges weren't searched for again with spin–orbit coupling, so its gap with that may be too wide."]}, "run_times": {"this_property": ["r²SCAN+rVV10 single point with electric field gradients (24 atoms, 64 k-points): 27 s on 16 vCPUs (AMD EPYC).", "r²SCAN+rVV10 single point (24 atoms, 64 k-points): 36 s on 16 vCPUs (AMD EPYC).", "Together these used 17 vCPU-minutes."]}}